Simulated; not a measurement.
{"formula": "CaLa2ScSe4", "space_group": "P2/m", "property": "optical response and colour of a metal", "method": {"name": "r²SCAN+rVV10", "program": "dft", "known_error": "In our tests on 21 metals, its reflectance near 633 nm missed the measured one by 4 percentage points in the median, but by 19 to 28 in copper, TiN and AuAl₂, and in an earlier test by 38 in VN."}, "notes": ["The spectrum is that of independent particles, without local fields or spin–orbit coupling. The free electrons' damping isn't calculated, but taken as 0.1 eV. The transitions between bands are smeared by 0.1 eV, and their lifetimes, which would smooth peaks and dips, are left out.", "A reflectance is a flat surface's at normal incidence, and the colour is that of its mirror reflection in daylight. They and ε are means over polarisations. The film is free-standing and has that mean ε, and the sunlight is AM1.5G. The sphere is far smaller than the wavelength, and a value for a range is a mean over photon energy. The dip is the lowest clear local minimum from 390 to 750 nm, and its place is only rough.", "r²SCAN+rVV10 misplaces the f levels of La, so the transitions from or to them are unreliable.", "The lowest plasmon is taken as the first energy at which ε₁ rises through zero with an ε₂ under 2, or under 5 if that zero is sharp. The strongest peak of energy loss can lie far higher. Over 8 eV ε₁ often grazes zero, so the plasmon can be many eV wide, and another zero could have counted. Its energy hasn't been tested against measurement."], "structure": {"cell": {"a": 7.155, "b": 4.124, "c": 7.253, "beta": 109.06}, "sites": [["Ca", "1a", 0, 0, 0], ["La", "1f", 0, 0.5, 0.5], ["La", "1g", 0.5, 0, 0.5], ["Sc", "1e", 0.5, 0.5, 0], ["Se", "2m", 0.2671, 0, 0.7777], ["Se", "2n", 0.2516, 0.5, 0.2279]], "relaxed_in": "r²SCAN+rVV10", "starting_structure": "a calculated one from the Alexandria database"}, "values": {"unscreened_plasma_energy_of_free_electrons_eV": 4.04, "least_unscreened_plasma_energy_over_polarisations_eV": 3.87, "polarisation_of_plasmon_and_onset": "none, as they are those of the mean ε", "lowest_plasmon_eV": 11.22, "interband_onset_eV": null, "reflectance_percent": {"450 nm": 10, "550 nm": 14, "633 nm": 21, "650 nm": 26}, "permittivity_at_633_nm": {"ε1": 0.0, "ε2": 2.2}, "dip_in_reflectance": {"wavelength_nm": 460, "reflectance_percent": 9}, "interband_ε2": {"0.5 eV": 30, "0.75 eV": 7.7, "1 eV": 2.9, "1.25 eV": 2.1, "1.5 eV": 2.1, "2 eV": 2.0, "3 eV": 1.1, "5 eV": 7.7}, "colour_CIELAB": {"L*": 45, "a*": 7, "b*": 12, "C*": 14}, "sunlight_absorbed_by_an_opaque_piece_percent": 50, "daylight_through_a_10_nm_film_percent": 78, "width_of_hyperbolic_range_eV": 0.0, "absorption_of_a_small_sphere_in_water_um2_per_um3": {"400 to 700 nm": 17, "700 to 1350 nm": 29}, "mean_interband_ε2_from_800_to_2500_nm": 6.3}, "ground_state": {"method": "r²SCAN+rVV10", "program": "dft", "energy_above_hull_meV_per_atom": 65, "magnetic_order": "none"}, "notes_on_the_results": {"notes": ["The free electrons' plasma energy is 4.04 eV (4.2 along b, 4.1 at 4° from c and 3.9 nearly perpendicular to the bc plane). The mean ε₁ first rises through zero at 1.96 eV, but with an ε₂ of 2.2 that is too damped to count as a plasmon. With such a loss a zero counts only if its width is under a fifth of its energy, and this one's width is 0.61 eV. The lowest zero that is sharp, or has little loss, is the plasmon at 11.22 eV.", "Up to 8 eV, the mean ε₂ of the transitions between bands has a local peak of 7.7 at 5.1 eV. It is already over 1 at 0.3 eV, the lowest energy that is looked at, so no onset is given. A clear window, in which it stays under 1 just above the plasmon, is looked for only where the plasmon lies under 5 eV.", "At 633 nm, by axis, ε is −0.14 + 1.6i at 41° from c, −0.08 + 2.6i at 22° from a and 0.22 + 2.5i along b. Depending on the polarisation, the reflectance runs from 20 to 24%, a contrast of 4 points.", "Between 0.5 and 5 eV, a small sphere of it in water absorbs with its most prominent peak at 1.61 eV, where its cross-section for each volume is 75 μm² per μm³ and ε is −3.5 + 1.6i for the polarisation that absorbs most. The sphere's plasmon needs ε₁ near −3.5 and a small ε₂.", "From 7.36 eV to 7.58 eV, ε₁ is negative for one polarisation and positive for another. But to count as hyperbolic it has to be larger in size than ε₂ in both, and no such range is 0.05 eV wide. Within that stretch it comes nearest at 7.45 eV, where ε is −0.59 + 8.7i along c and 0.43 + 6.8i along b."]}, "run_times": {"this_property": ["r²SCAN+rVV10 single point with independent-particle optics (8 atoms, 288 k-points, 72-point k-mesh for the optics, 146 bands, k·p interpolation between the k-points): 32 s on 16 vCPUs (AMD EPYC)."]}}